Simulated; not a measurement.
{"material": "amorphous Zr₆₅Ni₃₅", "nominal_atomic_percent": {"Ni": 35.0, "Zr": 65.0}, "how_its_cells_were_made": "The learned potential PET-MAD-S 1.6 cooled 6 melts of about 100 atoms (starting temperature 1900 to 2100 K) at 15 to 16 K/ps, with its pressure corrected to DFT's, to 45% of their starting temperature, and then to 300 K in a few ps. VASP, in r²SCAN at one k-point, without spin, then relaxed each glass's atoms and volume at 0 K. So fast a quench leaves more disorder than a real glass has, and the composition may really crystallise or unmix.", "cells": 6, "density": {"method": "The volume that VASP's r²SCAN gave after the learned potential's quench.", "known_error": "Against 31 measured amorphous metals it was 3% high on average, and its root-mean-square error in a change was 9%.", "g_per_cm3": 7.15}, "resistivity": {"method": "Calculated by the Kubo–Greenwood formula, in r²SCAN without spin, by our plane-wave PAW DFT code, at 500 eV on a shifted 3×3×3 mesh. The formula's delta function is broadened to a half-width of 0.1 eV at 1/e of its height. The cells' conductivities are averaged over the axes and then over the cells. The structure is VASP's relaxed one, with no thermal motion, so the temperature enters only by the Fermi function. Spin–orbit coupling, localisation beyond the cell, and a real sample's impurities, voids and surfaces are left out.", "known_error": "It narrowly missed our bar on 93 measured amorphous metals with under 40% of Mn, Fe and Co. It was about 10% low on average, and the root-mean-square error of the logarithm was 26% (32% among films), against 53% for one constant. By a split made afterwards, the 71 that are based on transition metals give 21% against 28%, with 83% of clearly different pairs in the right order, where our bar is 85%. All ten that measure over 300 µΩ cm came out at 0.4 to 0.7 of that. Only one of the 93 held nitrogen, and none was a boride or phosphide of an early transition metal.", "numerical_tests": "In tests on other cells, a 4×4×4 mesh moved seven resistivities by −2 to +7%. In PBEsol, 200 atoms moved three glasses' by about 1%, and raised a better conductor's by 19%. Our own sum on VASP's matrix elements agreed within 3% in three cells, in r²SCAN and PBEsol.", "cautions": ["Some of these results are doubtful; see the notes after them."], "at_300_k_microohm_cm": 164.0, "its_standard_error_over_the_cells": 4.0, "by_cell_microohm_cm": {"1": 161.0, "2": 168.0, "3": 167.0, "4": 174.0, "5": 166.0, "6": 149.0}, "at_other_broadenings_microohm_cm": {"0.05 eV": 165.0, "0.2 eV": 159.0, "0.4 eV": 154.0}, "notes_on_the_results": {"cautions": ["In cells 2 and 4, the program found no broadening at which the conductivity is level at 300 K.", "Among the checked alloys that were calculated at 100 to 200 µΩ cm, one constant did as well as this method (22%), so a small difference from another such alloy may not be real."]}}, "thermal_conductivity": {"method": "The electrons' part is from the same Kubo–Greenwood sums, in r²SCAN without spin, by our plane-wave PAW DFT code. The vibrations' part is by the harmonic theory of Allen and Feldman, in r²SCAN without spin, by our plane-wave PAW DFT code. That relaxed the atoms of cells 1 and 2 again, and found the force constants by perturbation theory, at 500 eV and Γ with the levels smeared by 0.2 eV. They were interpolated to 4×4×4 wavevectors, and the theory's delta function was given a standard deviation of 0.47 meV. The structure is frozen at every temperature. Anharmonicity and the long free paths of sound waves are left out.", "known_error": "It failed our check on 17 totals from laboratories, with a root-mean-square error of the logarithm of 44%, against 42% for a guess from one resistivity for all. Without one paper's three Fe–Sn films, whose values are indirect, those are 27 and 39%. By a split made afterwards, the seven non-magnetic ones, all bulk glasses of Zr or Pd, give 9 and 15%, but are too few to judge by. The electrons' part has the resistivity's error. In five non-magnetic glasses the vibrations' part was 0.4 to 0.8 of what the measured total leaves after the Wiedemann–Franz law. Only room temperature was compared.", "cautions": ["Some of these results are doubtful; see the notes after them."], "total_at_300_k_w_per_m_k": 5.11, "electrons_part_at_300_k_w_per_m_k": 4.49, "their_lorenz_number_v2_per_k2": 2.45e-08, "vibrations_part_at_300_k_w_per_m_k": 0.62, "total_by_temperature_w_per_m_k": {"100 K": 2.0, "150 K": 2.81, "200 K": 3.59, "250 K": 4.35, "300 K": 5.11, "400 K": 6.64, "500 K": 8.18, "600 K": 9.73}, "notes_on_the_results": {"cautions": ["In cell 1, some interpolated modes away from Γ are imaginary, and are left out."]}}, "thermopower": {"method": "The same Kubo–Greenwood sums, in r²SCAN without spin, by our plane-wave PAW DFT code.", "known_error": "It isn't converged in the mesh or the broadening, and halving or doubling that flipped its sign in about a third of 270 alloys. In three papers' nine glasses, eight of them based on Ca or Ga, its sign was right, and its root-mean-square error was 4 µV/K, against 6 for guessing zero. It didn't follow their changes with composition.", "at_300_k_microvolt_per_k": 1.0, "its_standard_error_over_the_cells": 0.4, "at_other_broadenings_microvolt_per_k": {"0.05 eV": 1.3, "0.2 eV": 1.3}}, "density_of_states": {"method": "Our sums over the same levels, in r²SCAN without spin, by our plane-wave PAW DFT code, each broadened by exp(−x²/s²) with s = 0.15 eV, and counting both spins.", "known_error": "It wasn't checked against measurements. A measured Sommerfeld coefficient is larger than the bare one, by the electrons' coupling to vibrations and spins.", "at_the_fermi_level_per_ev_and_atom": 0.97, "bare_sommerfeld_coefficient_mj_per_k2_and_mole_of_atoms": 2.3, "by_depth_below_the_fermi_level_per_ev_and_atom": {"0.5 eV": 1.07, "1 eV": 1.01, "1.5 eV": 1.15, "2 eV": 1.85, "2.5 eV": 2.31, "3 eV": 1.9, "3.5 eV": 1.21, "4 eV": 0.47, "4.5 eV": 0.27, "5 eV": 0.19, "5.5 eV": 0.12, "6 eV": 0.1, "6.5 eV": 0.07, "7 eV": 0.01, "7.5 eV": 0.0, "8 eV": 0.0}}, "thermodynamics": {"method": "Our harmonic sums over the modes of cells 1 and 2, in r²SCAN without spin, by our plane-wave PAW DFT code, at constant volume and with no part for electrons or spins.", "known_error": "They weren't checked against measurements. They leave out anharmonicity, expansion, the glass transition and the configurational entropy.", "heat_capacity_j_per_g_k": {"100 K": 0.221, "150 K": 0.265, "200 K": 0.284, "250 K": 0.294, "300 K": 0.299, "400 K": 0.305, "500 K": 0.308, "600 K": 0.309}, "vibrational_entropy_at_300_k_j_per_k_and_mole_of_atoms": 37.6, "zero_point_energy_mev_per_atom": 26.2}, "run_times": ["r²SCAN ground state and Kubo–Greenwood sums in our DFT code, 6 runs (100 atoms): 337 to 391 s each on 16 vCPUs (AMD EPYC).", "r²SCAN relaxation, perturbation theory and Allen–Feldman sums in our DFT code, 2 runs (100 atoms): 4,942 to 4,951 s each on 16 vCPUs (AMD EPYC)."]}